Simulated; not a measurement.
{"conductor": "Cu (fcc)", "boundary": "Σ11 (332)[1-10] symmetric tilt boundary", "disorientation_deg": 50.5, "guest": "C", "series": ["The resistance that guests add to the Σ11 (332)[1-10] symmetric tilt boundary of Cu (fcc)", "The resistance that C adds to conductors' grain boundaries"], "method": "Landauer transmission at zero bias between two semi-infinite perfect crystals, from plane-wave PAW DFT in our DFT code, in r²SCAN, PBEsol and LAK (the meta-GGA of Lebeda, Aschebrock and Kümmel), all on one structure. The junction's potential comes from a slab of 143 atoms, with about 15 Å or more of each crystal, k-points that span 38 Å or more, a Gaussian smearing of 0.1 eV and no search for lower electronic states. Each crystal's potential comes from a bulk run of its own. The plane waves fade out smoothly around 450 eV in r²SCAN, 390 eV in PBEsol and 570 eV in LAK. The conductance per area, G, is averaged over the electrons' energies at 300 K, with the atoms at rest, and is summed over 666 inequivalent k-points in r²SCAN, which the program refined. With G₁ and G₂ the perfect crystals' ballistic conductances, the specific resistance is 1/G − (1/G₁ + 1/G₂)/2, a formula that takes the arriving electrons' directions to be randomised. 1 fΩ m² is 10⁻¹⁵ Ω m². Those sizes and methods are of the cell with 3.34 guests per nm². The clean boundary has the same cutoffs, in its own repeat.", "structure_found_by": "The clean boundary is flat, ordered and at 0 K. 1,352 trials on interatomic potentials, ranked by the learned potential PET-MAD, proposed its forms. r²SCAN relaxed the best in a periodic bicrystal, whose boundaries are about 12 Å apart, and this is the lowest that ended soundly, or the simplest that ties with it. It was then set between two perfect crystals at r²SCAN's lattice, which were held at the offset of that bicrystal's grains, and r²SCAN relaxed the 25 Å between them again, in a slab with about 7 Å or more of each. At 0.83 guests per nm², a learned potential proposed the guest's sites, r²SCAN relaxed 7 of them, and the lowest sound one was taken. Each denser cell starts from that site in a smaller repeat, with no new search, so it needn't be the lowest form at its coverage, and whether it would form wasn't calculated. Every cell was relaxed as a bicrystal with guests at one of its two boundaries, whose grains could part and slide, and then between perfect crystals as the clean one was. The guests are an ordered array, and not a random one. The dilute guest had no moment over 0.1 μB, so no cell has spin.", "tests": "On 15 ordered grain boundaries in 11 conductors, 25 Å of each crystal in the slab changed the resistance by at most 0.5%. Relaxing a region about 10 Å thicker around each of those boundaries changed its resistance by at most 2%. As a second code, SIESTA with TBtrans repeated 200 of our smaller ordered boundaries in PBEsol, on the same structures and by the same formula. Of those, 95 had a guest, and 183 were drawn at random. It gave no result on 2 more. Our DFT code's whole resistance differed from SIESTA's by a median 1.3%, and by at most 20%. In seven null tests, in which the guest was the host's own atom in a shaken supercell, the resistance came within 1.5% of the clean boundary's, and our margin for a real change is twice that. Without the refined run, what the guests add in the main method moved by a median 0.2% of the clean boundary's resistance, and by at most 3%, in 51 cells of 19 cases. A null test at copper's coherent twin was then 3.6% off, so without that run the margin is 7% at a boundary that reflects under a tenth.", "lab_check": "We found no usable measurement of what a known amount of an impurity adds to a boundary's resistance. On elemental metals' clean boundaries this method missed its lab check, as in earlier studies, since real polycrystals resisted up to several times as much.", "the_dilute_site": {"about": "In r²SCAN, PBEsol and RPBE, on r²SCAN's structures, scaled to each method's lattice, at a fixed length and at 0 K. A negative energy favours the boundary over the guest's lowest site in the bulk. In 20 tests, twice the area moved such an energy by about 0.04 eV on average (3 to 6% of the mean size), and by 0.2 eV at most. The lab check above isn't of these energies.", "sort": "an added atom", "distance_from_the_boundary's_plane_A": 0.48, "segregation_energy_eV": {"r²SCAN": -0.93, "PBEsol": -0.96, "RPBE": -0.64}}, "by_coverage": [{"guests_per_nm2": 0.83, "guests'_spacing_along_their_rows_and_between_those_A": [10.1, 11.9], "doubts": ["Some of these results are doubtful; see the notes after them."], "results": {"r²SCAN": {"specific_resistance_fOhm_m2": 0.247, "conductance_per_fOhm_m2": 0.8774, "perfect_crystal's_ballistic_conductance_per_fOhm_m2": 1.12, "percent_of_channels_reflected": 21.7, "program's_estimate_of_the_k_sum's_error_in_the_conductance_percent": 0.6}, "PBEsol": {"specific_resistance_fOhm_m2": 0.245, "conductance_per_fOhm_m2": 0.8798, "perfect_crystal's_ballistic_conductance_per_fOhm_m2": 1.12, "percent_of_channels_reflected": 21.6, "program's_estimate_of_the_k_sum's_error_in_the_conductance_percent": 0.5}, "LAK": {"specific_resistance_fOhm_m2": 0.255, "conductance_per_fOhm_m2": 0.8706, "perfect_crystal's_ballistic_conductance_per_fOhm_m2": 1.12, "percent_of_channels_reflected": 22.2, "program's_estimate_of_the_k_sum's_error_in_the_conductance_percent": 0.5}}, "clean_boundary's_specific_resistance_fOhm_m2": {"r²SCAN": 0.183, "PBEsol": 0.182, "LAK": 0.187}, "added_resistance_fOhm_m2": {"r²SCAN": 0.065, "PBEsol": 0.063, "LAK": 0.068}, "added_as_percent_of_the_clean": {"r²SCAN": 36, "PBEsol": 35, "LAK": 37}, "agreement": "All 3 methods with a value have it raise the resistance, by 35% to 37%.", "in_r²SCAN": {"guest's_neighbours_within_1.25_times_its_shortest_bonds_A": {"Cu": [2.05, 2.05, 2.05, 2.09, 2.09, 2.18, 2.18, 2.22]}, "widening_over_the_clean_boundary_A": 0.03, "grains'_slide_from_the_start_A": 0.0, "largest_change_in_a_distance_under_3.5_A_from_the_start_A": 0.03, "guest's_Bader_charge_e": -1.03}, "notes_on_the_results": {"doubts": ["In r²SCAN and PBEsol and LAK this cell or the clean one lacks the second, refined self-consistent run, so their difference is less sure."]}}, {"guests_per_nm2": 3.34, "guests'_spacing_along_their_rows_and_between_those_A": [2.5, 11.8], "doubts": ["Some of these results are doubtful; see the notes after them."], "results": {"r²SCAN": {"specific_resistance_fOhm_m2": 0.371, "conductance_per_fOhm_m2": 0.7926, "perfect_crystal's_ballistic_conductance_per_fOhm_m2": 1.12, "percent_of_channels_reflected": 29.4, "program's_estimate_of_the_k_sum's_error_in_the_conductance_percent": 0.6}, "PBEsol": {"specific_resistance_fOhm_m2": 0.364, "conductance_per_fOhm_m2": 0.7968, "perfect_crystal's_ballistic_conductance_per_fOhm_m2": 1.12, "percent_of_channels_reflected": 29.0, "program's_estimate_of_the_k_sum's_error_in_the_conductance_percent": 0.6}, "LAK": {"specific_resistance_fOhm_m2": 0.384, "conductance_per_fOhm_m2": 0.7834, "perfect_crystal's_ballistic_conductance_per_fOhm_m2": 1.12, "percent_of_channels_reflected": 30.1, "program's_estimate_of_the_k_sum's_error_in_the_conductance_percent": 0.5}}, "clean_boundary's_specific_resistance_fOhm_m2": {"r²SCAN": 0.183, "PBEsol": 0.182, "LAK": 0.187}, "added_resistance_fOhm_m2": {"r²SCAN": 0.188, "PBEsol": 0.182, "LAK": 0.198}, "added_as_percent_of_the_clean": {"r²SCAN": 103, "PBEsol": 100, "LAK": 106}, "agreement": "All 3 methods with a value have it raise the resistance, by 100% to 106%.", "in_r²SCAN": {"guest's_neighbours_within_1.25_times_its_shortest_bonds_A": {"Cu": [2.07, 2.08, 2.08, 2.15, 2.17, 2.17, 2.2, 2.2], "C": [2.53, 2.53]}, "widening_over_the_clean_boundary_A": 0.05, "grains'_slide_from_the_start_A": 0.15, "largest_change_in_a_distance_under_3.5_A_from_the_start_A": 0.22, "guest's_Bader_charge_e": -0.91}, "notes_on_the_results": {"doubts": ["In r²SCAN and PBEsol and LAK this cell or the clean one lacks the second, refined self-consistent run, so their difference is less sure."]}}], "the_boundary": {"about": "In r²SCAN, for the clean boundary in the periodic bicrystal. A bond joins atoms within 3.05 Å. An atom is disturbed if its neighbours lie, as a root mean square, over a tenth of the shortest bond from their places in either grain.", "lattice_constants_A": [3.576, 3.576, 3.576], "energy_J_m2": 0.771, "excess_volume_A3_per_A2": 0.24, "repeat's_area_A2": 30.0, "the_boundary's_plane_is": "a glide plane", "disturbed_atoms_per_nm2": 40.0, "net_bonds_missing_per_nm2": 13.3, "shortest_distances_A": {"bicrystal": {"Cu–Cu": 2.35}, "bulk": {"Cu–Cu": 2.53}}}, "structure_at_3.34_guests_per_nm2": {"guest's_place_among_the_atoms_between_counted_from_0": 32, "repeat_in_the_plane_A": [[2.5284, 0.0, 0.0], [0.0, 11.8591, 0.0]], "lower_crystal": {"fills_the_heights_below_A": -0.266, "vectors_A": [[-2.5284, 0.0, 0.0], [0.0, -11.8591, 0.0], [1.2642, 2.1562, 0.3812]], "atoms_A": [["Cu", 0.001, 8.898, 6.023]]}, "atoms_between_A": [["Cu", 0.001, 9.977, -0.076], ["Cu", 1.266, 0.269, 0.308], ["Cu", 0.001, 2.424, 0.687], ["Cu", 1.266, 4.585, 1.061], ["Cu", 0.001, 6.747, 1.443], ["Cu", 1.266, 8.904, 1.83], ["Cu", 0.001, 11.053, 2.223], ["Cu", 1.266, 1.343, 2.603], ["Cu", 0.001, 3.508, 2.963], ["Cu", 1.266, 5.674, 3.339], ["Cu", 0.001, 7.83, 3.732], ["Cu", 1.266, 9.978, 4.132], ["Cu", 0.001, 0.259, 4.528], ["Cu", 1.266, 2.428, 4.867], ["Cu", 0.001, 4.599, 5.23], ["Cu", 1.266, 6.755, 5.626], ["Cu", 0.001, 8.911, 6.033], ["Cu", 1.266, 11.03, 6.469], ["Cu", 0.001, 1.349, 6.78], ["Cu", 1.265, 3.528, 7.119], ["Cu", 0.001, 5.672, 7.518], ["Cu", 1.265, 7.849, 7.902], ["Cu", 0.001, 9.92, 8.436], ["Cu", 1.266, 0.279, 8.706], ["Cu", 0.001, 2.485, 8.999], ["Cu", 1.265, 4.595, 9.437], ["Cu", 0.001, 6.834, 9.732], ["Cu", 0.001, 11.039, 10.602], ["Cu", 1.265, 8.821, 10.591], ["Cu", 1.265, 1.558, 10.894], ["Cu", 0.001, 3.634, 11.535], ["Cu", 1.265, 5.809, 11.53], ["C", 0.001, 1.731, 12.54], ["Cu", 1.265, -0.034, 12.643], ["Cu", 0.001, 9.645, 12.724], ["Cu", 1.266, 7.543, 13.161], ["Cu", 0.001, 5.303, 13.58], ["Cu", 1.265, 3.078, 13.733], ["Cu", 0.001, 1.019, 14.482], ["Cu", 1.265, 10.64, 14.766], ["Cu", 0.001, 8.513, 15.094], ["Cu", 1.265, 6.356, 15.465], ["Cu", 0.001, 4.157, 15.78], ["Cu", 1.265, 2.072, 16.315], ["Cu", 0.001, 11.743, 16.669], ["Cu", 1.265, 9.573, 17.027], ["Cu", 0.001, 7.418, 17.38], ["Cu", 1.265, 5.254, 17.723], ["Cu", 0.001, 3.137, 18.176], ["Cu", 1.265, 0.968, 18.57], ["Cu", 0.001, 10.66, 18.932], ["Cu", 1.265, 8.497, 19.298], ["Cu", 0.001, 6.338, 19.654], ["Cu", 1.265, 4.203, 20.066], ["Cu", 0.001, 2.048, 20.461], ["Cu", 1.265, 11.741, 20.837], ["Cu", 0.001, 9.58, 21.207], ["Cu", 1.265, 7.422, 21.575], ["Cu", 0.001, 5.278, 21.966], ["Cu", 1.265, 3.124, 22.359], ["Cu", 0.001, 0.962, 22.738], ["Cu", 1.265, 10.661, 23.116], ["Cu", 0.001, 8.504, 23.491], ["Cu", 1.265, 6.352, 23.877], ["Cu", 0.001, 4.199, 24.261]], "upper_crystal": {"fills_the_heights_above_A": 24.448, "vectors_A": [[2.5284, 0.0, 0.0], [0.0, 11.8591, 0.0], [-1.2642, -2.1562, 0.3812]], "atoms_A": [["Cu", 0.001, 3.119, 18.159]]}}, "run_times": ["r²SCAN relaxation between two leads, in our DFT code (100 atoms): 18 s on one H200.", "r²SCAN relaxation of a bicrystal and its third vector, in our DFT code, 2 runs (248 to 249 atoms): 211 to 658 s each on 32 vCPUs (AMD EPYC 9755, Intel Xeon).", "r²SCAN relaxation between two leads, in our DFT code, in which at least one calculation stopped for want of memory: 973 s on 32 vCPUs (AMD EPYC 9755).", "r²SCAN relaxation between two leads, in our DFT code (401 atoms): 2,016 s on 32 vCPUs (AMD EPYC).", "r²SCAN transmission in our DFT code (569 atoms): 846 s on one H100.", "PBEsol transmission in our DFT code (569 atoms): 994 s on one H100.", "LAK transmission in our DFT code (569 atoms): 2,443 s on one H100.", "r²SCAN transmission in our DFT code, 2 runs (142 to 143 atoms): 569 to 1,327 s each on 32 vCPUs (AMD EPYC).", "PBEsol transmission in our DFT code, 2 runs (142 to 143 atoms): 1,094 to 2,865 s each on 32 vCPUs (AMD EPYC, AMD EPYC 9755).", "LAK transmission in our DFT code, 2 runs (142 to 143 atoms): 1,552 to 1,920 s each on 32 vCPUs (AMD EPYC, Intel Xeon).", "r²SCAN relaxation of a bicrystal and its third vector, in our DFT code, 2 runs (62 to 63 atoms): 63 to 154 s each on 16 vCPUs (AMD EPYC 9755, Intel Xeon Platinum 8375C).", "r²SCAN relaxation between two leads, in our DFT code (101 atoms): 18 s on one H100."]}